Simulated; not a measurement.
{"series": "Ions by the loss of H from RhHFₙ, in the gas", "what_changes": "the number of F ligands, n", "about": "These values are gathered from the members' own records, and the series may have further members that aren't given here. A pair of members is compared in the methods that have both. The methods disagree on it if two put it in opposite orders, each by more than any stated margin, and it's otherwise too close to tell if one is within that margin. Signs are counted likewise. A percentage is null where the mean size is within the margin. Agreement between methods doesn't show that they're right.", "quantities": [{"quantity": "the threshold at 0 K of dissociative attachment, with the electron on what is lost, in eV", "methods_and_checks": ["A threshold is the least energy that an electron has to bring for the parts at rest, with no barrier or resonance calculated, and a negative one means that the step gives out energy. Single points in PySCF, in a triple-zeta basis with diffuse functions (quadruple zeta for CCSD(T)), on ωB97X-D3(BJ) structures, with a shared spin–orbit shift and, unless the value is vertical, zero-point energy. A member may never have been made. Each ion has the lowest form that any start reached. Other isomers weren't searched for, and may lie lower. Thresholds of attachment aren't checked against measurements."], "members": [{"member": "e⁻ + RhH → Rh + H⁻", "note": "The doublet of Rh lies too close to its quartet to be sure of its spin. One determinant may give only part of the spin–orbit lowering of the free Rh, so thresholds that produce it may be too high.", "ωB97M-V": 2.22, "PBE0-D3(BJ)": 2.22, "r²SCAN-D4": 2.27, "B2GP-PLYP-D3(BJ)": 2.25, "CCSD(T)": 2.16}, {"member": "e⁻ + RhHF2 → RhF2 + H⁻", "ωB97M-V": 1.23, "PBE0-D3(BJ)": 1.44, "r²SCAN-D4": 1.72, "B2GP-PLYP-D3(BJ)": 1.47, "CCSD(T)": 1.39}], "agreement": {"margin": 0.05, "all methods": {"on_each_member's_sign": {"agree": 2, "disagree": 0}, "on_each_pair's_order": {"agree": 1, "disagree": 0}}, "PBE0-D3(BJ) against ωB97M-V": {"on_each_member's_sign": {"agree": 2, "disagree": 0}, "on_each_pair's_order": {"agree": 1, "disagree": 0}, "mean_difference": 0.105, "mean_absolute_difference_as_percent_of_the_mean_size": 6.1, "mean_absolute_difference_in_changes_between_members_as_percent_of_their_mean_size": 21.2}, "r²SCAN-D4 against ωB97M-V": {"on_each_member's_sign": {"agree": 2, "disagree": 0}, "on_each_pair's_order": {"agree": 1, "disagree": 0}, "mean_difference": 0.27, "mean_absolute_difference_as_percent_of_the_mean_size": 15.7, "mean_absolute_difference_in_changes_between_members_as_percent_of_their_mean_size": 44.4}, "B2GP-PLYP-D3(BJ) against ωB97M-V": {"on_each_member's_sign": {"agree": 2, "disagree": 0}, "on_each_pair's_order": {"agree": 1, "disagree": 0}, "mean_difference": 0.135, "mean_absolute_difference_as_percent_of_the_mean_size": 7.8, "mean_absolute_difference_in_changes_between_members_as_percent_of_their_mean_size": 21.2}, "CCSD(T) against ωB97M-V": {"on_each_member's_sign": {"agree": 2, "disagree": 0}, "on_each_pair's_order": {"agree": 1, "disagree": 0}, "mean_difference": 0.05, "mean_absolute_difference_as_percent_of_the_mean_size": 6.4, "mean_absolute_difference_in_changes_between_members_as_percent_of_their_mean_size": 22.2}}}, {"quantity": "the threshold at 0 K of dissociative ionisation, in eV", "methods_and_checks": ["A threshold is the least energy that an electron has to bring for the parts at rest, with no barrier or resonance calculated, and a negative one means that the step gives out energy. Single points in PySCF, in a triple-zeta basis with diffuse functions (quadruple zeta for CCSD(T)), on ωB97X-D3(BJ) structures, with a shared spin–orbit shift and, unless the value is vertical, zero-point energy. A member may never have been made. Each ion has the lowest form that any start reached. Other isomers weren't searched for, and may lie lower. The check that follows covers only the members that are marked as within it. On 16 measured thresholds of dissociative ionisation (of halomethanes, three hydrides and three carbonyls), ωB97M-V is off by a mean of 0.25 eV (2.1%), which passes the limit of 3% that was set beforehand, as do its trends."], "members": [{"member": "e⁻ + RhH → Rh⁺ + H + 2 e⁻", "note": "One determinant may give only part of the spin–orbit lowering of the free Rh⁺, so thresholds that produce it may be too high.", "ωB97M-V": 10.09, "PBE0-D3(BJ)": 10.33, "r²SCAN-D4": 10.65, "B2GP-PLYP-D3(BJ)": 10.16, "CCSD(T)": 10.32}, {"member": "e⁻ + RhHF2 → RhF2⁺ + H + 2 e⁻", "ωB97M-V": 12.77, "PBE0-D3(BJ)": 12.71, "r²SCAN-D4": 12.9, "B2GP-PLYP-D3(BJ)": 12.74, "CCSD(T)": 12.93}], "agreement": {"margin": 0.05, "all methods": {"on_each_member's_sign": {"agree": 2, "disagree": 0}, "on_each_pair's_order": {"agree": 1, "disagree": 0}}, "PBE0-D3(BJ) against ωB97M-V": {"on_each_member's_sign": {"agree": 2, "disagree": 0}, "on_each_pair's_order": {"agree": 1, "disagree": 0}, "mean_difference": 0.09, "mean_absolute_difference_as_percent_of_the_mean_size": 1.3, "mean_absolute_difference_in_changes_between_members_as_percent_of_their_mean_size": 11.2}, "r²SCAN-D4 against ωB97M-V": {"on_each_member's_sign": {"agree": 2, "disagree": 0}, "on_each_pair's_order": {"agree": 1, "disagree": 0}, "mean_difference": 0.345, "mean_absolute_difference_as_percent_of_the_mean_size": 3.0, "mean_absolute_difference_in_changes_between_members_as_percent_of_their_mean_size": 16.0}, "B2GP-PLYP-D3(BJ) against ωB97M-V": {"on_each_member's_sign": {"agree": 2, "disagree": 0}, "on_each_pair's_order": {"agree": 1, "disagree": 0}, "mean_difference": 0.02, "mean_absolute_difference_as_percent_of_the_mean_size": 0.4, "mean_absolute_difference_in_changes_between_members_as_percent_of_their_mean_size": 3.7}, "CCSD(T) against ωB97M-V": {"on_each_member's_sign": {"agree": 2, "disagree": 0}, "on_each_pair's_order": {"agree": 1, "disagree": 0}, "mean_difference": 0.195, "mean_absolute_difference_as_percent_of_the_mean_size": 1.7, "mean_absolute_difference_in_changes_between_members_as_percent_of_their_mean_size": 2.6}}}, {"quantity": "the threshold at 0 K of dissociative attachment, with the electron on what remains, in eV", "methods_and_checks": ["A threshold is the least energy that an electron has to bring for the parts at rest, with no barrier or resonance calculated, and a negative one means that the step gives out energy. Single points in PySCF, in a triple-zeta basis with diffuse functions (quadruple zeta for CCSD(T)), on ωB97X-D3(BJ) structures, with a shared spin–orbit shift and, unless the value is vertical, zero-point energy. A member may never have been made. Each ion has the lowest form that any start reached. Other isomers weren't searched for, and may lie lower. Thresholds of attachment aren't checked against measurements."], "members": [{"member": "e⁻ + RhH → Rh⁻ + H", "note": "One determinant may give only part of the spin–orbit lowering of the free Rh⁻, so thresholds that produce it may be too high.", "ωB97M-V": 1.98, "PBE0-D3(BJ)": 1.89, "r²SCAN-D4": 1.94, "B2GP-PLYP-D3(BJ)": 1.79, "CCSD(T)": 1.75}, {"member": "e⁻ + RhHF2 → RhF2⁻ + H", "ωB97M-V": -0.52, "PBE0-D3(BJ)": -0.4, "r²SCAN-D4": -0.15, "B2GP-PLYP-D3(BJ)": -0.66, "CCSD(T)": -0.55}], "agreement": {"margin": 0.05, "all methods": {"on_each_member's_sign": {"agree": 2, "disagree": 0}, "on_each_pair's_order": {"agree": 1, "disagree": 0}}, "PBE0-D3(BJ) against ωB97M-V": {"on_each_member's_sign": {"agree": 2, "disagree": 0}, "on_each_pair's_order": {"agree": 1, "disagree": 0}, "mean_difference": 0.015, "mean_absolute_difference_as_percent_of_the_mean_size": 8.4, "mean_absolute_difference_in_changes_between_members_as_percent_of_their_mean_size": 8.4}, "r²SCAN-D4 against ωB97M-V": {"on_each_member's_sign": {"agree": 2, "disagree": 0}, "on_each_pair's_order": {"agree": 1, "disagree": 0}, "mean_difference": 0.165, "mean_absolute_difference_as_percent_of_the_mean_size": 16.4, "mean_absolute_difference_in_changes_between_members_as_percent_of_their_mean_size": 16.4}, "B2GP-PLYP-D3(BJ) against ωB97M-V": {"on_each_member's_sign": {"agree": 2, "disagree": 0}, "on_each_pair's_order": {"agree": 1, "disagree": 0}, "mean_difference": -0.165, "mean_absolute_difference_as_percent_of_the_mean_size": 13.2, "mean_absolute_difference_in_changes_between_members_as_percent_of_their_mean_size": 2.0}, "CCSD(T) against ωB97M-V": {"on_each_member's_sign": {"agree": 2, "disagree": 0}, "on_each_pair's_order": {"agree": 1, "disagree": 0}, "mean_difference": -0.13, "mean_absolute_difference_as_percent_of_the_mean_size": 10.4, "mean_absolute_difference_in_changes_between_members_as_percent_of_their_mean_size": 8.0}}}]}